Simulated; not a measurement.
{"formula": "C24H22Cl6N6O4Zn", "space_group": "C2", "property": "electric field gradients and quadrupole couplings", "method": {"name": "r²SCAN+rVV10", "program": "dft", "known_error": "In our tests on 74 crystals, 83 quadrupole couplings of various elements lay typically 10% from the measured ones, and within 25% four times in five, though small ones can be far off."}, "notes": ["The gradients are for atoms at rest. Vzz is the tensor's principal value of largest size. A coupling is the size of eQVzz/h, for the isotope's tabulated quadrupole moment Q (Stone, IAEA, INDC(NDS)-0833, 2021). A site's number counts its element's sites in the structure's order.", "Our tests had no ²H, and no ¹⁴N in a molecule. Where water or a CH₃, NH₃ or NH₄ group turns, a measured coupling is an average, and can be far smaller.", "The remaining notes are on the crystal's structure and ground state.", "In a crystal of molecules, the gap in r²SCAN+rVV10 was typically 35 to 45% narrower than by G₀W₀ in our tests."], "caution": "Some of these results are doubtful; see the notes after them.", "structure": {"cell": {"a": 16.583, "b": 5.418, "c": 16.258, "beta": 105.28}, "sites": [["Zn", "2a", 0, 0.0062, 0], ["C", "4c", 0.0441, 0.4771, 0.709], ["C", "4c", 0.0857, 0.7276, 0.7125], ["C", "4c", 0.1261, 0.4311, 0.0039], ["C", "4c", 0.133, 0.1432, 0.9174], ["C", "4c", 0.1371, 0.0324, 0.3481], ["C", "4c", 0.1567, 0.8424, 0.4069], ["C", "4c", 0.1876, 0.4488, 0.7652], ["C", "4c", 0.1877, 0.0725, 0.2935], ["C", "4c", 0.2262, 0.6941, 0.4133], ["C", "4c", 0.224, 0.2398, 0.6414], ["C", "4c", 0.2358, 0.3398, 0.8514], ["C", "4c", 0.2415, 0.4276, 0.7023], ["O", "4c", 0.1133, 0.3097, 0.7349], ["O", "4c", 0.1626, 0.6921, 0.7764], ["N", "4c", 0.0946, 0.2042, 0.9769], ["N", "4c", 0.1806, 0.5121, 0.9645], ["N", "4c", 0.184, 0.3261, 0.9097], ["H", "4c", 0.0055, 0.4643, 0.7539], ["H", "4c", 0.0079, 0.4289, 0.6446], ["H", "4c", 0.0516, 0.8758, 0.7334], ["H", "4c", 0.0829, 0.1473, 0.3437], ["H", "4c", 0.0982, 0.7754, 0.6515], ["H", "4c", 0.1064, 0.5366, 0.0515], ["H", "4c", 0.1264, -0.0277, 0.8822], ["H", "4c", 0.1699, 0.1247, 0.638], ["H", "4c", 0.2089, 0.9496, 0.12], ["H", "4c", 0.2404, 0.5458, 0.4594], ["H", "4c", 0.2454, 0.6529, 0.1599], ["Cl", "4c", 0.0345, 0.7923, 0.1237], ["Cl", "4c", 0.0933, 0.7937, 0.4754], ["Cl", "4c", 0.1567, 0.3086, 0.2204]], "relaxed_in": "r²SCAN+rVV10", "starting_structure": "a measured one from the Crystallography Open Database"}, "values": {"sites": {"Zn": {"Vzz_1e21_V_per_m2": -3.26, "asymmetry": 0.33, "isotope": "67Zn", "quadrupole_coupling_size_MHz": 9.62, "highest_NQR_line_MHz": 2.83}, "C1": {"Vzz_1e21_V_per_m2": 4.36, "asymmetry": 0.19}, "C2": {"Vzz_1e21_V_per_m2": 4.21, "asymmetry": 0.23}, "C3": {"Vzz_1e21_V_per_m2": -2.64, "asymmetry": 0.38}, "C4": {"Vzz_1e21_V_per_m2": -2.43, "asymmetry": 0.42}, "C5": {"Vzz_1e21_V_per_m2": 1.98, "asymmetry": 0.17}, "C6": {"Vzz_1e21_V_per_m2": -3.65, "asymmetry": 0.69}, "C7": {"Vzz_1e21_V_per_m2": 3.02, "asymmetry": 0.85}, "C8": {"Vzz_1e21_V_per_m2": -3.22, "asymmetry": 0.51}, "C9": {"Vzz_1e21_V_per_m2": 2.35, "asymmetry": 0.28}, "C10": {"Vzz_1e21_V_per_m2": 3.19, "asymmetry": 0.16}, "C11": {"Vzz_1e21_V_per_m2": 3.49, "asymmetry": 0.4}, "C12": {"Vzz_1e21_V_per_m2": 1.9, "asymmetry": 0.4}, "O1": {"Vzz_1e21_V_per_m2": -19.4, "asymmetry": 0.95, "isotope": "17O", "quadrupole_coupling_size_MHz": 12.0, "highest_NQR_line_MHz": 3.19}, "O2": {"Vzz_1e21_V_per_m2": -19.0, "asymmetry": 0.89, "isotope": "17O", "quadrupole_coupling_size_MHz": 11.8, "highest_NQR_line_MHz": 3.17}, "N1": {"Vzz_1e21_V_per_m2": -4.22, "asymmetry": 0.71, "isotope": "14N", "quadrupole_coupling_size_MHz": 2.08, "highest_NQR_line_MHz": 1.93}, "N2": {"Vzz_1e21_V_per_m2": -9.14, "asymmetry": 0.77, "isotope": "14N", "quadrupole_coupling_size_MHz": 4.52, "highest_NQR_line_MHz": 4.26}, "N3": {"Vzz_1e21_V_per_m2": -6.05, "asymmetry": 0.6, "isotope": "14N", "quadrupole_coupling_size_MHz": 2.99, "highest_NQR_line_MHz": 2.69}, "H1": {"Vzz_1e21_V_per_m2": 2.61, "asymmetry": 0.06, "isotope": "2H", "quadrupole_coupling_size_MHz": 0.18, "highest_NQR_line_MHz": 0.138}, "H2": {"Vzz_1e21_V_per_m2": 2.71, "asymmetry": 0.05, "isotope": "2H", "quadrupole_coupling_size_MHz": 0.187, "highest_NQR_line_MHz": 0.143}, "H3": {"Vzz_1e21_V_per_m2": 2.74, "asymmetry": 0.08, "isotope": "2H", "quadrupole_coupling_size_MHz": 0.19, "highest_NQR_line_MHz": 0.146}, "H4": {"Vzz_1e21_V_per_m2": 2.93, "asymmetry": 0.08, "isotope": "2H", "quadrupole_coupling_size_MHz": 0.203, "highest_NQR_line_MHz": 0.156}, "H5": {"Vzz_1e21_V_per_m2": 2.66, "asymmetry": 0.06, "isotope": "2H", "quadrupole_coupling_size_MHz": 0.184, "highest_NQR_line_MHz": 0.141}, "H6": {"Vzz_1e21_V_per_m2": 2.69, "asymmetry": 0.09, "isotope": "2H", "quadrupole_coupling_size_MHz": 0.186, "highest_NQR_line_MHz": 0.143}, "H7": {"Vzz_1e21_V_per_m2": 2.8, "asymmetry": 0.08, "isotope": "2H", "quadrupole_coupling_size_MHz": 0.193, "highest_NQR_line_MHz": 0.149}, "H8": {"Vzz_1e21_V_per_m2": 2.89, "asymmetry": 0.04, "isotope": "2H", "quadrupole_coupling_size_MHz": 0.2, "highest_NQR_line_MHz": 0.152}, "H9": {"Vzz_1e21_V_per_m2": 2.69, "asymmetry": 0.08, "isotope": "2H", "quadrupole_coupling_size_MHz": 0.186, "highest_NQR_line_MHz": 0.143}, "H10": {"Vzz_1e21_V_per_m2": 2.89, "asymmetry": 0.07, "isotope": "2H", "quadrupole_coupling_size_MHz": 0.2, "highest_NQR_line_MHz": 0.153}, "H11": {"Vzz_1e21_V_per_m2": 2.66, "asymmetry": 0.08, "isotope": "2H", "quadrupole_coupling_size_MHz": 0.184, "highest_NQR_line_MHz": 0.141}, "Cl1": {"Vzz_1e21_V_per_m2": 11.0, "asymmetry": 0.09, "Vzz_axis": "towards a neighbouring Zn", "isotope": "35Cl", "quadrupole_coupling_size_MHz": 21.6, "highest_NQR_line_MHz": 10.8}, "Cl2": {"Vzz_1e21_V_per_m2": 34.7, "asymmetry": 0.12, "Vzz_axis": "towards a neighbouring C", "isotope": "35Cl", "quadrupole_coupling_size_MHz": 68.6, "highest_NQR_line_MHz": 34.4}, "Cl3": {"Vzz_1e21_V_per_m2": 36.5, "asymmetry": 0.14, "Vzz_axis": "towards a neighbouring C", "isotope": "35Cl", "quadrupole_coupling_size_MHz": 72.1, "highest_NQR_line_MHz": 36.2}}}, "ground_state": {"method": "r²SCAN+rVV10", "program": "dft", "energy_above_hull_meV_per_atom": 336, "magnetic_order": "none"}, "notes_on_the_results": {"notes": ["By Löwdin's projections, Cl1's p orbital along the axis of Vzz holds 1.82 electrons, and the two across it 1.95 each on average; Cl2's p orbital along the axis of Vzz holds 1.28 electrons, and the two across it 1.94 each on average; Cl3's p orbital along the axis of Vzz holds 1.26 electrons, and the two across it 1.93 each on average. These counts move charge from anions to cations, so they compare only between sites with like neighbours, and to about 0.03 electron. In our tests such counts followed large changes of a gradient, but not always those of about 10%.", "Where the asymmetry is near 1, Vzz's sign and axis say little."]}, "run_times": {"this_property": ["r²SCAN+rVV10 single point with electric field gradients (63 atoms, 80 k-points): 79 s on 16 vCPUs (Intel Xeon).", "r²SCAN+rVV10 single point (63 atoms, 80 k-points): 85 s on 16 vCPUs (Intel Xeon).", "Together these used 44 vCPU-minutes."]}}